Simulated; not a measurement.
{"property": "migration barrier of a dopant or an impurity", "host": "GeO2", "host_structure": "rutile", "guest": "Sb", "defect": "interstitial Sb", "charge": 3, "unpaired_electrons": 0, "choice_of_charge": "A rough first look in r²SCAN tried the charges +5, +3, +1 and −1, and set aside −1, for which it had no lowest form that held its carriers. This one was taken as the lowest of the rest over part of the gap. It needn't be the stable one at a given Fermi level.", "definition": "The highest point of the lowest path that was found on which the guest can travel without end in at least one direction, counted from the defect's lowest form (a form is a relaxed local minimum), at a fixed charge and spin. As for diffusion in equilibrium, the path needn't pass through that form, though a guest that starts there has to get out of it first. The guest may take a host atom's site while that atom stays beside it (within 3.3 Å for the lowest form, unless the path has a lower one, and about 4.7 Å on the way, or 0.3 Å more in the larger cell). It leaves out the energy to form the defect, and any trapping at others.", "method": "Plane-wave PAW DFT in our DFT code, on the host's r²SCAN lattice, with the supercell fixed and all atoms free. Forms were relaxed from many starts and joined by climbing-image elastic bands, in r²SCAN at 420 eV, in 96 sites with one mean-value k-point. The search then went on from its low forms and hops in 288 sites with one mean-value k-point. In all it took 143 relaxations and 104 bands in r²SCAN. r²SCAN's barrier is from single points on the deciding structures, at 520 eV with 2×2×2 k-points. HSE06's adds to each of those the change from r²SCAN to HSE06 in the 96-site cell, where both relaxed the forms and the bands. HSE06 had no search of its own. The barrier has no spin polarisation. Single points at 420 eV, with the searches' k-points, then tested the lowest form and the highest saddle against r²SCAN's triplet and, if that lay under 2.5 eV above, against a start with opposite spins. Warnings about magnetism can come from those. A charged cell has a uniform background, and no correction, which would nearly cancel in a barrier. There is no zero-point, thermal, spin–orbit or added dispersion term.", "known_errors": "Against measured barriers of interstitials, r²SCAN missed 13 in covalent semiconductors, mostly silicon, by 0.11 eV on average (at worst 0.75 too low); 5 of H, Li and He in TiO₂, SnO₂ and In₂O₃ by 0.42 eV on average (at worst 1.15 too low); and 10 loosely measured ones, most in nitrides, by 0.43 eV on average (at worst 1.15 too low). HSE06 did about as well. None was of a halogen or in HfO₂, ZrO₂ or Al₂O₃, and a measured barrier can include trapping or be along a harder direction. The search can miss a lower form or path. A second one, with other random starts and twice the effort, moved 3 of 97 barriers by over 0.1 eV. VASP, on the same structures, came within 0.02 eV of 18 r²SCAN barriers of closed-shell defects in hosts with a gap, on average, and 0.11 at worst.", "migration_barrier_eV": {"r2SCAN": 2.68, "HSE06": 2.73}, "r2SCAN_barrier_is_for_travel": "in all three dimensions", "directions": {"about": "These are r²SCAN's as relaxed, and those by extent count from form A. Directions and planes are in the conventional cell, and stand for their equivalents, which together may span more dimensions than one path does. All but the lowest had a lighter search, and so are upper bounds.", "r2SCAN_barriers_by_extent_of_travel_eV": {"in all three dimensions": 2.68}, "if_it_never_rests_on_a_host_site": {"r2SCAN_barrier_eV": 1.7, "from_a_form_whose_r2SCAN_energy_is_eV": 0.98, "which_is": "Sb between the sites, with a displaced Ge atom 2.4 Å from it. Nearest to the guest are 4 O at 1.91 to 2.03 Å."}}, "path": {"about": "Structures and energies here are r²SCAN's as relaxed, before the final single points, and energies count from form A. A letter stands for all of a form's copies by symmetry, and a hop may be taken either way. Up to five of the lowest forms are listed, with those on the path. Other atoms than those named may lie well off their sites.", "forms": {"A": {"r2SCAN_energy_eV": 0.0, "is": "Sb on a site of Ge, with a displaced Ge atom 3.2 Å from it. Nearest to the guest are 6 O at 1.93 to 1.97 Å."}, "B": {"r2SCAN_energy_eV": 0.98, "is": "Sb between the sites, with a displaced Ge atom 2.4 Å from it. Nearest to the guest are 4 O at 1.91 to 2.03 Å."}, "C": {"r2SCAN_energy_eV": 1.37, "is": "Sb on a site of Ge, with a displaced Ge atom 3.8 Å from it. Nearest to the guest are 6 O at 2.02 to 2.32 Å."}, "D": {"r2SCAN_energy_eV": 1.68, "is": "Sb 0.3 Å from a site of Ge, with a displaced Ge atom 3.0 Å from it. Nearest to the guest are 6 O at 1.98 to 2.44 Å."}, "E": {"r2SCAN_energy_eV": 1.7, "is": "Sb on a site of Ge, with a displaced Ge atom 2.6 Å from it. Nearest to the guest are 4 O at 1.94 to 2.08 Å and 1 O at 2.40 Å."}, "F": {"r2SCAN_energy_eV": 2.23, "is": "Sb between the sites. Nearest to the guest are 5 O at 1.94 to 2.15 Å."}}, "hops": [{"hop": 1, "between": ["C", "A"], "largest_moves": "Ge by 1.2 Å", "r2SCAN_energies_along_it_eV": [1.37, 1.68, 1.22, 0.59, 0.16, 0.0]}, {"hop": 2, "between": ["D", "C"], "largest_moves": "Ge by 1.5 Å and Sb by 0.4 Å", "r2SCAN_energies_along_it_eV": [1.68, 2.2, 1.98, 1.51, 1.37]}, {"hop": 3, "between": ["B", "D"], "largest_moves": "Ge by 1.8 Å and Sb by 0.8 Å", "r2SCAN_energies_along_it_eV": [0.98, 1.48, 2.01, 1.95, 1.73, 1.68]}, {"hop": 4, "between": ["B", "F"], "largest_moves": "O by 1.0 Å and Sb by 0.9 Å", "r2SCAN_energies_along_it_eV": [0.98, 1.55, 2.21, 2.68, 2.23], "is_the_highest": true}, {"hop": 5, "between": ["F", "B"], "largest_moves": "Sb by 1.4 Å, Ge by 1.1 Å and Ge by 1.0 Å", "r2SCAN_energies_along_it_eV": [2.23, 2.56, 2.03, 1.31, 0.98]}], "a_sequence_of_hops_that_repeats": [1, 2, 3, 4, 5, 3, 2, 1], "at_the_highest_saddle": "Nearest to the guest are 3 O at 1.93 to 2.01 Å and 1 O at 2.26 Å."}, "r2SCAN_as_relaxed_by_sites_in_the_supercell_eV": {"96": 2.8, "288": 2.68, "96, for the larger cell's form and saddle": 2.8}, "structures": {"about": "The cells are the host's r²SCAN ones. The atoms are those within 4.5 Å of the guest, in Å from it, as r²SCAN relaxed them. The saddle needn't lie beside the lowest form.", "space_group": "P4_2/mnm (136)", "conventional_cell_ang": [[4.41, 0.0, 0.0], [0.0, 4.41, 0.0], [0.0, 0.0, 2.87]], "supercell_ang": [[8.821, 8.821, 8.609], [8.821, -8.821, -8.609], [-8.821, 8.821, -8.609]], "lowest_form": ["Sb 0.00 0.00 0.00", "O -0.89 -0.88 -1.47", "O 0.89 0.88 -1.47", "O 0.99 0.98 1.34", "O -0.99 -0.98 1.34", "O 1.39 -1.39 0.09", "O -1.39 1.39 0.09", "Ge 0.00 0.00 -2.89", "Ge 0.24 1.11 2.99", "Ge -0.24 -1.10 2.99", "O 1.34 -1.34 -2.80", "O -1.34 1.34 -2.80", "O -1.40 -3.10 0.05", "O 1.40 3.10 0.05", "O -3.13 -1.37 0.02", "O 3.13 1.37 0.02", "Ge 2.23 -2.23 -1.39", "Ge -2.23 2.23 -1.39", "Ge -2.25 -2.26 -1.40", "Ge 2.25 2.26 -1.40", "Ge -2.38 -2.27 1.43", "Ge 2.38 2.27 1.43", "O 1.48 -1.53 2.94", "O -1.48 1.53 2.94", "Ge 2.36 -2.33 1.50", "Ge -2.36 2.33 1.50", "O 0.85 -3.54 -1.36", "O -0.85 3.54 -1.36", "O 3.55 -0.86 -1.36", "O -3.55 0.86 -1.36", "O 3.56 -0.87 1.50", "O -3.56 0.87 1.50", "O 0.88 -3.56 1.50", "O -0.88 3.56 1.50", "O -1.20 -2.83 2.95", "O 1.20 2.83 2.95", "O -1.36 -3.07 -2.81", "O 1.36 3.07 -2.81", "O 3.10 -3.09 0.04", "O -3.10 3.09 0.04", "O -3.07 -1.36 -2.81", "O 3.07 1.36 -2.81", "Ge -0.01 -4.42 0.07", "Ge 0.01 4.42 0.07", "O -0.86 -0.86 -4.27", "O 0.86 0.86 -4.27", "Ge 4.45 -0.02 0.06", "Ge -4.45 0.02 0.06", "O -3.06 -1.35 2.95", "O 3.06 1.35 2.95"], "highest_saddle": ["Sb 0.00 0.00 0.00", "O -0.68 1.33 1.22", "O 1.88 0.38 -0.32", "O -0.65 0.68 -1.78", "O -1.33 -1.75 -0.51", "O 1.11 -1.90 1.04", "Ge -2.22 -0.71 1.14", "O 1.08 -1.87 -1.72", "O -2.83 0.24 -0.34", "Ge -2.12 -0.68 -1.85", "O 1.62 0.32 2.47", "Ge 2.69 -0.56 1.13", "Ge 0.25 -2.96 -0.37", "O -1.12 -1.41 2.51", "Ge 0.28 1.78 2.61", "O 1.30 2.67 1.18", "Ge 2.60 -0.58 -1.78", "Ge 0.48 3.19 -0.28", "O 1.17 2.56 -1.76", "O -1.22 3.08 -0.35", "Ge 0.23 1.62 -3.15", "O 1.63 0.31 -3.14", "O 3.40 -1.45 -0.33", "O -1.15 -1.47 -3.23", "Ge 0.27 -2.78 2.52", "O -2.85 0.28 2.54", "O -0.59 -3.66 1.11", "O -0.59 0.83 3.97", "O -3.42 -2.00 1.11", "O 3.91 0.82 1.12", "O -0.54 -3.73 -1.82", "O -1.08 3.17 2.58", "Ge 0.27 -2.76 -3.21", "O -3.31 2.52 1.11", "O -2.84 0.29 -3.22", "O -3.44 -1.93 -1.79", "O 3.89 0.80 -1.76", "Ge -1.93 -0.54 3.97", "O 3.35 -1.43 2.56", "O 1.65 -4.14 -0.33", "O -1.11 3.00 -3.14", "O 1.10 -1.88 3.94"]}, "warnings_in_any_run_including_those_set_aside": {"cutoff_below_recommended": "The cutoff of 420 eV is below the recommended 500 eV.", "neb_end_point": "The last end point is at least 1.126 eV higher than another geometry on the same side of the energy maximum, so the barrier from this end point is underestimated.", "lost_moment": "An atom or the cell lost its initial magnetic moment."}, "run_times": ["a first look at one charge, with several r²SCAN relaxations side by side, in our DFT code (97 atoms): 238 s on 16 vCPUs (AMD EPYC).", "a stretch of the search, which is many r²SCAN relaxations and elastic bands, in our DFT code, 6 runs (97 to 289 atoms): 1,316 to 6,913 s each on 16 vCPUs (AMD EPYC).", "r²SCAN single point, in our DFT code, 2 runs (97 atoms): 18 to 27 s each on 16 vCPUs (AMD EPYC, Intel Xeon).", "r²SCAN single point, at the higher cutoff and on the finer mesh, in our DFT code, 3 runs (289 atoms): 338 to 362 s each on 16 vCPUs (AMD EPYC).", "relaxations in r²SCAN and then in HSE06, in our DFT code (97 atoms): 136 s on 16 vCPUs (AMD EPYC).", "elastic bands in r²SCAN and then in HSE06, with their ends' relaxations, in our DFT code, 2 runs (97 atoms): 410 to 582 s each on 16 vCPUs (AMD EPYC).", "HSE06 single point, in our DFT code (97 atoms): 68 s on 16 vCPUs (AMD EPYC).", "r²SCAN single points that test a closed shell against spin-polarised states, in our DFT code (289 atoms): 513 s on 16 vCPUs (AMD EPYC).", "r²SCAN and HSE06 single points that test a closed shell against spin-polarised states, in our DFT code, 2 runs (97 atoms): 184 to 189 s each on 16 vCPUs (AMD EPYC)."]}